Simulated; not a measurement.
{"formula": "Ho3Mn3Ga2Si", "space_group": "P-62m", "property": "magnetic ground state among collinear orders", "method": {"name": "r²SCAN", "program": "our DFT code", "known_error": "On metals of V to Ni other than oxides and halides in our tests, it told rightly whether a magnet has a net moment or is an antiferromagnet in 82 of 96, made strong magnets' net moments 14% too large on average, and gave moments to 13 of 22 that have no magnetic order. Its competing phases and elements may have used one too. Put on one zero, their energies agreed within 0.13 meV per atom in nine of ten, but about one magnetic run in fifty ended in another state."}, "notes": ["The moments are spins alone, and a site's is that within a sphere whose radius is about 0.4 of its atom's shortest bond.", "A real form can lie above another if it is made at high pressure or temperature. DFT can also misrank two forms, as r²SCAN puts rutile above anatase, and hcp Co above bcc.", "Ho is calculated as trivalent, with its 4f electrons held in the core, so their moment and levels are left out. Its PAW file is pslibrary's, regenerated with an added f projector that was set by agreement with VASP.", "r²SCAN can give a metal moments that are too large, or that the real one lacks, and can choose the wrong order.", "r²SCAN's large moments on Mn made several metals' volumes over 5% too large in our tests."], "caution": "Some of these results are doubtful; see the notes after them.", "values": {"magnetic_order_without_4f_moments": "antiferromagnetic", "kind_of_order_is_decided_in_this_method": true, "net_moment_without_4f_moments_μB_per_formula_unit": 0.0, "site_moments_without_4f_moments_μB": {"Ho": [0.07, -0.07, 0.03, -0.03, 0.0], "Mn": [3.85, -3.85, 3.8, -3.8], "Ga": [0.12, -0.12, 0.01, -0.01]}, "list_of_orders": [{"order": "the ground state's order (spins opposed in 2/3 of the Mn–Mn pairs at 2.97 Å, none at 3.98 Å and 1/3 at 4.84 Å)", "energy_meV_per_magnetic_atom": -110}, {"order": "spins opposed in 2/3 of the Mn–Mn pairs at 2.97 Å, none at 3.98 Å and 2/3 at 4.84 Å", "energy_meV_per_magnetic_atom": -80}, {"order": "spins opposed in 2/3 of the Mn–Mn pairs at 2.97 Å, all at 3.98 Å and 2/3 at 4.84 Å", "energy_meV_per_magnetic_atom": -52}, {"order": "spins opposed in none of the Mn–Mn pairs at 2.97 Å, all at 3.98 Å and 2/3 at 4.84 Å", "energy_meV_per_magnetic_atom": -31}, {"order": "parallel spins", "energy_meV_per_magnetic_atom": 0}]}, "structure": {"cell": {"a": 7.047, "c": 4.115}, "sites": [["Ho", "3f", 0.4166, 0, 0], ["Mn", "3g", 0.7693, 0, 0.5], ["Ga", "2d", "1/3", "2/3", 0.5], ["Si", "1a", 0, 0, 0]], "relaxed_in": "r²SCAN", "starting_structure": "a calculated one from the Materials Project"}, "ground_state": {"method": "r²SCAN", "program": "our DFT code", "energy_above_hull_meV_per_atom": 26}, "notes_on_the_results": {"notes": ["By their coarse meshes of k-points, the list's energies can be several meV off.", "The crystal lies 26 meV per atom above another structure of this formula, one from the Materials Project in space group P-6.", "Spins are opposed in 2/3 of the Mn–Mn pairs at 2.82 Å. The spins form (100) layers 1.4 to 3.3 Å apart, three up and three down.", "This is the lowest state found from eight collinear starts. The list's distances and energies, per Mn, are from rougher runs with fewer k-points, on the structure relaxed from parallel spins. With the two compared states relaxed and with the full k-points, this state lies 147 meV per Mn below parallel spins. The list leaves out further states, from −30 up.", "By our own fit to the orders' energies, the Mn–Mn pairs at 2.97 Å favour opposed spins, yet this order has 1/3 of them parallel. So a non-collinear order, which this search leaves out, is likely to be lower.", "In its magnetic order, a distortion strains the crystal by up to 0.6% and shifts atoms by up to 0.03 Å, which is averaged out in the structure that is given."]}}